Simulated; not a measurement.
{"material": "amorphous SiO₂/largely crystalline HfO₂ with an oxide layer of 75% Al and 25% B", "family": "dipole layers between amorphous silica and largely crystalline hafnia", "design": {"dopant": "Al", "codopant": "B", "share": 25}, "added_cations_1e14_per_cm2": {"Al": 5.44, "B": 1.81}, "method": "Learned potentials made this structure. NEP89 quenched the two films, and PET-MAD relaxed them, and then, with every mass set to 25 u, melted the middle of the stack at 5000 K, held it at 3200 K for 4.5 ps, cooled it to 1400 K in 9 ps and then to 100 K, and relaxed it. r²SCAN at 500 eV (PAW, Γ point, dipole correction) then relaxed it for up to 12 steps, towards 0.12 eV/Å. Atoms tagged 0 stayed where the potentials put them, and those tagged 2 moved as one body. The undoped stacks' and crystalline oxides' values were calculated beforehand in the DFT code, with the same PAW files. A threshold shift is the vacuum step of a blank, which is the same stack with a layer of HfO₂, less this stack's.", "check_against_measurements": "This method missed its check: for six elements, differences between mean shifts were 0.32 V off, where 0.25 was allowed and predicting no change gives 0.44. That supports a large change's direction, and not its size. The other quantities are unchecked. Measured with Al alone, in other stacks: +40 mV for each 10¹⁴/cm² (Suarez-Segovia et al., IEEE Electron Device Letters), and +0.12 V for 0.56 nm of its oxide (Zheng et al., IEEE Transactions on Electron Devices, 2022). No measured shift was compared for B.", "limits": "There is no silicon channel, gate metal or fixed charge, and the layer was put at the interface by hand. The potentials have no explicit long-range electrostatics. PET-MAD's energies favour large dipoles more than r²SCAN's do, so it probably exaggerates differences between layers. The slab's free faces can set its gap. The melt's height is fixed by an assumed volume for each oxide, which the added thickness mostly repeats.", "note": "This is one small glass. Its step scatters from glass to glass by 0.6 to 1.2 V, depending on the layer, so only the mean of many is a prediction. A state's shares are as the DFT code divides it among the atoms, and another division would give other shares.", "zero_of_the_shifts": "The blank only adds HfO₂ to HfO₂, which should shift nothing, yet its vacuum step lies 0.26 ± 0.05 V from that of the stack with no layer, for an unknown cause. So the zero of these shifts is unsure by about that much, and those from the blank were mostly more negative than the measured ones.", "threshold_shift_of_all_cells_V": {"mean": 0.13, "standard_error": 0.077, "cells": 128, "mean_from_the_stack_with_no_layer": 0.394}, "r2SCAN": {"vacuum_step_hafnia_less_silica_eV": -0.71, "slab_gap_eV": 4.186, "highest_filled_state_shares": {"Si": 0.0, "O": 0.96, "Hf": 0.04, "Al": 0.0, "B": 0.0}, "lowest_empty_state_shares": {"Si": 0.41, "O": 0.57, "Hf": 0.01, "Al": 0.01, "B": 0.0}, "threshold_shift_V": -0.798, "largest_force_left_eV_per_angstrom": 0.106, "dopants": {"Al": {"effective_coordination_number": 4.13, "oxygen_bond_angstrom": 1.785, "share_of_its_oxygens_on_Si": 0.55, "share_of_its_oxygens_on_Hf": 0.5}, "B": {"effective_coordination_number": 2.99, "oxygen_bond_angstrom": 1.377, "share_of_its_oxygens_on_Si": 0.33, "share_of_its_oxygens_on_Hf": 0.67}}, "Si_O_Si_bridges": 39, "oxygens_on_one_Si": 17, "O_O_bonds": 0}, "structure_from_the_learned_potentials": {"cell_angstrom": [10.5, 10.5, 29.0], "elements": "Si O O O O O O Si O Si O O Si O Si Si O O O O O O O Si O Si Si Si O Si O O Si O Si O O O Si Si O O O O O O Si Si O O O O O O Si Si O O O O O Si Si O O O O Si O Si O Si O Hf Hf O Hf Hf Hf O O Hf Hf O O Hf Hf O Hf O O O O O O O Hf O Hf Hf O O O Hf O O O O O O Hf O O Hf O O O Hf O O O Hf O O O Hf O Hf O O O O O O O Hf Hf O Hf Hf O O O O O O O O Al O O O Al O O O O B Al B Al Al O Al", "tags": "00010101010100010110011010101001110000010110100111100011001011001011111012222121222122121121212221111221221122111111122222211221112121211221211111111111111111111111", "positions_angstrom": [[4.192, 7.309, 6.514], [10.113, 2.678, 7.19], [5.676, 0.878, 5.392], [4.0, 6.849, 13.189], [7.445, 2.252, 6.898], [5.324, 6.125, 10.81], [2.158, 2.069, 6.669], [5.689, 9.852, 11.322], [2.629, 6.923, 6.287], [0.838, 10.296, 14.031], [1.363, 6.406, 8.615], [0.45, 6.536, 13.171], [7.486, 5.762, 8.849], [6.693, 7.176, 8.736], [5.198, 10.013, 6.211], [8.145, 0.37, 10.018], [8.448, 8.192, 6.648], [7.76, 5.348, 10.359], [0.715, 7.668, 10.794], [10.499, 6.681, 6.247], [5.989, 3.708, 5.524], [3.061, 2.61, 10.943], [1.081, 9.002, 13.087], [3.377, 1.341, 7.464], [10.092, 10.177, 15.041], [1.363, 6.176, 6.987], [10.168, 1.626, 11.832], [5.959, 2.256, 6.274], [4.945, 6.557, 16.238], [1.162, 3.162, 7.35], [6.44, 9.789, 7.232], [7.197, 6.758, 12.641], [1.278, 6.23, 10.243], [8.993, 0.558, 11.394], [8.837, 1.728, 7.495], [5.156, 6.067, 6.155], [8.263, 9.516, 9.051], [6.666, 4.734, 7.894], [5.213, 7.354, 9.352], [6.841, 5.588, 11.644], [4.788, 8.552, 5.608], [4.142, 4.389, 12.451], [2.86, 6.161, 10.761], [4.737, 2.256, 7.374], [6.565, 0.376, 10.417], [1.644, 3.34, 8.906], [6.424, 5.077, 6.3], [4.61, 0.968, 13.566], [4.533, 0.161, 12.122], [1.603, 3.862, 13.437], [6.726, 4.273, 12.474], [8.926, 6.031, 8.165], [8.643, 1.626, 9.102], [3.774, 10.405, 6.88], [5.781, 5.122, 16.212], [7.738, 8.221, 13.087], [4.245, 7.67, 8.112], [7.83, 5.786, 5.8], [5.104, 8.64, 10.352], [1.404, 4.589, 6.664], [8.16, 0.063, 17.272], [0.208, 7.901, 12.303], [8.938, 6.659, 6.655], [8.978, 0.225, 6.883], [0.555, 1.057, 13.088], [2.813, 1.052, 8.962], [0.507, 5.056, 11.003], [2.017, 2.107, 9.887], [0.682, 1.535, 10.557], [3.958, 5.923, 11.895], [6.67, 9.246, 12.46], [8.029, 9.513, 7.44], [3.377, 8.399, 15.554], [9.498, 1.477, 23.181], [4.25, 9.311, 22.08], [0.751, 7.872, 23.604], [5.999, 1.476, 23.182], [2.358, 3.552, 15.474], [9.498, 6.727, 23.18], [10.013, 8.969, 17.959], [2.5, 8.194, 21.788], [7.748, 9.314, 22.083], [2.499, 6.724, 23.177], [2.384, 6.778, 17.674], [0.745, 5.431, 23.547], [0.749, 4.06, 22.078], [9.296, 5.664, 19.488], [7.744, 5.433, 23.554], [2.606, 0.032, 19.498], [7.633, 6.636, 19.016], [7.75, 2.626, 23.607], [9.786, 1.707, 18.834], [5.999, 2.946, 21.792], [2.481, 4.185, 17.846], [7.75, 7.875, 23.608], [4.248, 7.872, 23.606], [7.747, 4.063, 22.081], [0.773, 4.268, 19.926], [9.045, 9.058, 16.156], [5.926, 10.411, 19.242], [7.701, 9.683, 19.957], [2.499, 2.944, 21.786], [4.247, 2.623, 23.606], [4.064, 8.045, 17.763], [7.744, 0.184, 23.556], [9.487, 0.224, 21.596], [4.227, 9.298, 19.915], [7.362, 5.15, 15.927], [0.751, 2.622, 23.605], [2.494, 0.22, 21.595], [2.466, 5.61, 19.315], [4.412, 6.658, 19.202], [5.607, 9.251, 17.701], [4.119, 2.827, 18.258], [2.144, 1.76, 18.617], [2.268, 5.676, 15.228], [2.171, 10.385, 14.935], [0.749, 9.31, 22.079], [9.497, 8.198, 21.792], [5.994, 0.223, 21.596], [0.745, 0.181, 23.549], [4.249, 4.061, 22.079], [2.495, 5.469, 21.594], [4.382, 1.252, 19.457], [3.699, 2.461, 16.376], [5.999, 6.724, 23.18], [5.993, 5.472, 21.594], [6.092, 5.442, 19.485], [8.007, 2.256, 16.317], [0.526, 6.771, 19.249], [4.249, 0.181, 23.551], [9.62, 4.557, 17.798], [6.0, 8.197, 21.792], [2.347, 9.204, 17.983], [9.486, 5.473, 21.595], [8.953, 3.949, 16.038], [0.633, 3.019, 18.319], [9.498, 2.948, 21.792], [2.499, 1.474, 23.179], [9.478, 10.365, 19.335], [4.248, 5.43, 23.55], [0.069, 7.443, 16.124], [7.733, 4.287, 20.002], [0.773, 9.779, 20.041], [4.199, 4.192, 19.91], [7.897, 8.324, 14.68], [9.695, 3.087, 12.269], [5.564, 4.415, 17.688], [0.951, 7.869, 17.817], [3.386, 2.074, 13.737], [4.509, 10.299, 14.697], [0.604, 3.025, 16.231], [0.569, 6.25, 14.931], [5.891, 1.923, 13.622], [9.162, 8.349, 12.324], [4.997, 4.414, 14.968], [6.45, 1.526, 18.016], [7.52, 1.314, 17.178], [5.526, 3.612, 13.498], [3.344, 9.688, 15.06], [3.687, 6.756, 14.93], [2.839, 3.151, 12.494], [9.964, 4.865, 14.557], [0.107, 4.551, 12.708]]}, "structure_after_r2SCAN": {"cell_angstrom": [10.5, 10.5, 29.0], "elements": "Si O O O O O O Si O Si O O Si O Si Si O O O O O O O Si O Si Si Si O Si O O Si O Si O O O Si Si O O O O O O Si Si O O O O O O Si Si O O O O O Si Si O O O O Si O Si O Si O Hf Hf O Hf Hf Hf O O Hf Hf O O Hf Hf O Hf O O O O O O O Hf O Hf Hf O O O Hf O O O O O O Hf O O Hf O O O Hf O O O Hf O O O Hf O Hf O O O O O O O Hf Hf O Hf Hf O O O O O O O O Al O O O Al O O O O B Al B Al Al O Al", "tags": "00010101010100010110011010101001110000010110100111100011001011001011111012222121222122121121212221111221221122111111122222211221112121211221211111111111111111111111", "positions_angstrom": [[4.192, 7.309, 6.514], [10.113, 2.678, 7.19], [5.676, 0.878, 5.392], [4.011, 6.883, 13.142], [7.445, 2.252, 6.898], [5.251, 6.122, 10.735], [2.158, 2.069, 6.669], [5.645, 9.889, 11.262], [2.629, 6.923, 6.287], [0.774, 10.32, 13.925], [1.363, 6.406, 8.615], [0.422, 6.614, 13.062], [7.486, 5.762, 8.849], [6.693, 7.176, 8.736], [5.198, 10.013, 6.211], [8.108, 0.375, 9.998], [8.448, 8.192, 6.648], [7.699, 5.264, 10.34], [0.548, 7.696, 10.687], [10.499, 6.681, 6.247], [5.989, 3.708, 5.524], [3.025, 2.583, 10.918], [1.066, 9.106, 12.887], [3.377, 1.341, 7.464], [10.003, 10.094, 14.881], [1.363, 6.176, 6.987], [10.104, 1.634, 11.77], [5.959, 2.256, 6.274], [4.81, 6.495, 16.151], [1.162, 3.162, 7.35], [6.44, 9.789, 7.232], [7.148, 6.818, 12.461], [1.203, 6.275, 10.221], [8.944, 0.543, 11.377], [8.837, 1.728, 7.495], [5.156, 6.067, 6.155], [8.263, 9.516, 9.051], [6.666, 4.734, 7.894], [5.213, 7.354, 9.352], [6.759, 5.574, 11.594], [4.788, 8.552, 5.608], [4.033, 4.428, 12.351], [2.767, 6.276, 10.772], [4.737, 2.256, 7.374], [6.519, 0.405, 10.345], [1.644, 3.34, 8.906], [6.424, 5.077, 6.3], [4.555, 0.97, 13.477], [4.461, 0.179, 12.03], [1.489, 3.868, 13.347], [6.597, 4.324, 12.504], [8.926, 6.031, 8.165], [8.643, 1.626, 9.102], [3.774, 10.405, 6.88], [5.594, 5.047, 16.067], [7.652, 8.248, 13.013], [4.245, 7.67, 8.112], [7.83, 5.786, 5.8], [5.096, 8.648, 10.326], [1.404, 4.589, 6.664], [8.018, -0.001, 17.097], [0.14, 7.973, 12.219], [8.938, 6.659, 6.655], [8.978, 0.225, 6.883], [0.485, 1.137, 13.057], [2.813, 1.052, 8.962], [0.449, 5.065, 10.935], [1.982, 2.085, 9.868], [0.635, 1.507, 10.508], [3.888, 5.972, 11.851], [6.624, 9.323, 12.417], [8.029, 9.513, 7.44], [3.267, 8.405, 15.449], [9.258, 1.297, 22.95], [4.01, 9.13, 21.849], [0.512, 7.691, 23.373], [5.759, 1.295, 22.95], [2.256, 3.544, 15.394], [9.258, 6.546, 22.949], [9.768, 8.81, 17.828], [2.26, 8.014, 21.556], [7.508, 9.133, 21.852], [2.26, 6.543, 22.946], [2.21, 6.709, 17.539], [0.506, 5.251, 23.316], [0.509, 3.88, 21.847], [9.081, 5.513, 19.266], [7.504, 5.253, 23.322], [2.358, -0.053, 19.28], [7.422, 6.498, 18.808], [7.51, 2.445, 23.376], [9.624, 1.58, 18.652], [5.76, 2.766, 21.561], [2.301, 4.099, 17.566], [7.51, 7.695, 23.377], [4.009, 7.692, 23.375], [7.508, 3.883, 21.85], [0.551, 4.114, 19.683], [8.919, 9.003, 16.0], [5.732, 10.303, 19.016], [7.469, 9.524, 19.738], [2.259, 2.763, 21.555], [4.007, 2.442, 23.375], [3.857, 7.991, 17.712], [7.504, 0.004, 23.325], [9.247, 0.044, 21.365], [3.981, 9.15, 19.646], [7.16, 5.03, 15.704], [0.512, 2.442, 23.374], [2.255, 0.039, 21.364], [2.265, 5.463, 19.109], [4.203, 6.517, 19.074], [5.419, 9.162, 17.48], [3.947, 2.685, 18.073], [1.959, 1.697, 18.432], [2.158, 5.69, 15.085], [2.096, 10.405, 14.836], [0.51, 9.13, 21.848], [9.258, 8.018, 21.561], [5.754, 0.043, 21.365], [0.506, 0.001, 23.317], [4.009, 3.881, 21.848], [2.256, 5.289, 21.363], [4.174, 1.104, 19.254], [3.52, 2.304, 16.217], [5.76, 6.543, 22.949], [5.753, 5.292, 21.363], [5.891, 5.322, 19.286], [7.858, 2.184, 16.132], [0.309, 6.618, 19.049], [4.01, 0.0, 23.32], [9.399, 4.44, 17.552], [5.76, 8.016, 21.561], [2.091, 9.136, 17.783], [9.247, 5.293, 21.364], [8.788, 3.871, 15.778], [0.416, 2.893, 18.07], [9.259, 2.768, 21.561], [2.259, 1.294, 22.948], [9.245, 10.244, 19.153], [4.009, 5.25, 23.319], [-0.054, 7.405, 15.968], [7.512, 4.135, 19.773], [0.547, 9.644, 19.826], [3.95, 4.039, 19.696], [7.715, 8.249, 14.61], [9.59, 3.097, 12.14], [5.384, 4.299, 17.512], [0.747, 7.77, 17.667], [3.373, 2.123, 13.622], [4.429, 10.3, 14.599], [0.436, 2.967, 15.992], [0.47, 6.237, 14.784], [5.849, 1.912, 13.544], [9.105, 8.431, 12.333], [4.731, 4.337, 14.879], [6.284, 1.437, 17.824], [7.367, 1.243, 16.992], [5.358, 3.574, 13.423], [3.262, 9.693, 14.962], [3.577, 6.769, 14.851], [2.743, 3.192, 12.423], [9.816, 4.9, 14.354], [0.005, 4.545, 12.601]]}, "run_times": ["melt and quench of 2 cells with the learned potential PET-MAD, 64 runs (164 atoms): 2,180 to 7,327 s each on 4 vCPUs (AMD EPYC, Intel Xeon).", "r²SCAN relaxation, 128 runs (164 atoms): 112 to 1,046 s each on 16 vCPUs (AMD EPYC, Intel Xeon).", "HSE06 single point, 4 runs (164 atoms): 366 to 703 s each on 16 vCPUs (AMD EPYC)."]}